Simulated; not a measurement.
{"reaction": "Mo(O)HBr2 → MoOBr + HBr", "what": "Reductive elimination of H–Br from dibromohydridooxomolybdenum, in the gas", "about": "Each species is calculated as one uncharged molecule in vacuum, in its lowest form found, whatever its form in a real solid, liquid or vapour. Molecules are chosen to fill series, and some have never been made.", "series": ["Reductive elimination of H–X from Mo(O)HX2, in the gas"], "method": {"program": "The DFT code, in Gaussian basis sets, with all electrons and scalar relativity (X2C).", "structures": "Shapes, conformers and spins were searched with the learned potential OrbMol-v2. The lowest few of each spin were then relaxed in PBE0-D3(BJ), which also gave the harmonic vibrations. That used x2c-TZVPPall on C and H, and the energies' basis on other atoms.", "energies": "Single points on those structures, each with a search for lower electronic states, in x2c-TZVPPall (quadruple zeta from K on) with added diffuse functions, and with no counterpoise correction. Open shells are unrestricted, and so is a singlet where that lowers it. Each species has the spin that is lowest in ωB97M-V, which is the main method. ωB97M(2) is a double hybrid. Its second-order term can fail badly for a partly filled d shell, above all in the first row.", "CCSD(T)": "On restricted Hartree–Fock orbitals, in x2c-TZVPPall, plus MP2's change on going to x2c-QZVPPall with added diffuse functions. Hf to Hg instead have cc-pwCVTZ-PP and cc-pwCVQZ-PP, with core potentials. The valence is correlated, with any shells just under it, and the rest is frozen. It isn't extrapolated to a complete basis.", "thermal_terms": "An ideal gas at 1 bar, of rigid rotors with PBE0-D3(BJ)'s unscaled harmonic vibrations. The entropy of modes under about 100 cm⁻¹ is damped by Grimme's formula. Only one conformer counts, so entropies and free energies of floppy molecules are rough. All the methods share these terms, and the spin–orbit shift.", "charges_and_bond_orders": "Intrinsic charges and spin populations come from the DFT code's own form of intrinsic atomic orbitals, and bond orders are Wiberg–Mayer indices in similar orbitals.", "spin_orbit_coupling": "Its shift is that of self-consistent two-component PBE0, in a triple-zeta basis with spin–orbit core potentials on heavy atoms. A light degenerate radical has its first-order lowering instead, and a free F, Cl or Br atom has its hydride's shift plus that lowering (an atom's from the DFT code's built-in PBE atom)."}, "check_against_measurements": "This reaction counts as unchecked, as the check had too few cases like it. On 16 measured enthalpies of reductive elimination (of H2, CH4, SiH4 or a halogen, mostly from groups 13 and 14), ωB97M-V is off by a mean of 11 kJ/mol (3.7%), and passes the marks that were set beforehand.", "check_of_the_search": "Of 139 random reactions that were searched again, with 2.5 times the effort and other random starts, 0 of 263 species and 2 of 32 saddles came out over 4 kJ/mol lower. The largest fall in a barrier was 41 kJ/mol (13%). The reaction enthalpies moved by a mean of 0.1 kJ/mol (0.04%). That leaves out 1 whose repeat hadn't ended.", "doubts": ["Some of these results are doubtful; see the notes after them."], "products_less_reactants": {"enthalpy_at_298_K_kJ_per_mol": {"ωB97M-V": 245.8, "PBE0-D3(BJ)": 251.7, "r²SCAN-D4": 269.7, "ωB97M(2)": 258.3, "CCSD(T)": 251.6}, "agreement": "The 5 values agree on its sign. They span 24 kJ/mol, or 10% of ωB97M-V's.", "its_parts_kJ_per_mol": {"ωB97M-V electronic energy": 249.4, "spin–orbit shift": 0.0, "PBE0-D3(BJ) zero-point energy": -6.5, "heating to 298 K": 2.9}, "PBE0-D3(BJ)_entropy_at_298_K_J_per_mol_K": 148, "ωB97M-V_Gibbs_energy_at_1_bar_kJ_per_mol": {"298 K": 202, "500 K": 171, "700 K": 141}, "D3(BJ)_dispersion's_part_of_PBE0's_value_kJ_per_mol": 8.9}, "barrier": {"path": "One step, in the reactant's spin, in which a hydrogen moves from the centre to the ligand, which leaves. No other mechanism was searched, and one may be faster. No saddle in the product's spin was searched, nor the crossing to it, so the real rate may be higher or lower by powers of ten.", "search": "It's the lowest found in 16 tries with the learned potential OrbMol-v2, refined in PBE0-D3(BJ). It was followed downhill to both sides in PBE0-D3(BJ) too.", "check_against_measurements": "This reaction counts as unchecked, as the check had too few cases like it. A check on 9 measured activation energies (of β-hydride elimination from alkyls of B, Al and Ga, and of the decay of SiH4, Si2H6 and GeH4) missed its marks, as only 5 gave a saddle in PBE0. With ωB97M-V added for such saddles, 9 of the same cases give one, and ωB97M-V is off by a mean of 10 kJ/mol (6.3%), and most on Si2H6, whose saddle lies under its products. Its changes between like molecules are 83% off, and too few are clear for a verdict.", "notes": ["The saddle is a doublet, and leads to products of that spin or to their complex. Reaching the quartet product needs a change of spin, and a saddle in that spin may lie lower.", "In enthalpy the saddle lies below the separate products, so parting those takes more than this barrier."], "from_the_separate_reactants_to_the_saddle_without_tunnelling": {"enthalpy_at_298_K_kJ_per_mol": {"ωB97M-V": 206.1, "PBE0-D3(BJ)": 223.6, "r²SCAN-D4": 243.1, "ωB97M(2)": 219.5, "CCSD(T)": 225.6}, "agreement": "The 5 values agree on its sign. They span 37 kJ/mol, or 18% of ωB97M-V's.", "its_parts_kJ_per_mol": {"ωB97M-V electronic energy": 210.9, "spin–orbit shift": -0.3, "PBE0-D3(BJ) zero-point energy": -5.1, "heating to 298 K": 0.6}, "PBE0-D3(BJ)_entropy_at_298_K_J_per_mol_K": 12, "ωB97M-V_Gibbs_energy_at_1_bar_kJ_per_mol": {"298 K": 202, "500 K": 200, "700 K": 199}, "D3(BJ)_dispersion's_part_of_PBE0's_value_kJ_per_mol": 0.9}, "saddle_in_PBE0-D3(BJ)": {"imaginary_wavenumber_cm⁻¹": 856, "breaking": [{"bond": "Mo–H", "length_Å": 2.687, "order": 0.16}, {"bond": "Mo–Br", "length_Å": 2.526, "order": 0.52}], "forming": [{"bond": "Br–H", "length_Å": 1.476, "order": 0.81}], "moving_hydrogen's_intrinsic_charge_e": 0.14, "centre's_intrinsic_charge_e": 0.72, "atoms_Å": "Mo 0.000 0.000 0.000; O 0.612 -1.486 -0.308; H 1.468 1.764 -1.398; Br 1.824 1.747 0.034; Br -2.342 0.424 0.452"}}, "rates": {"method": "Transition-state theory for this one path, with no tunnelling or recrossing. It's capped where the step or its reverse would outrun the collisions of hard spheres 5 Å across. No saddle in the product's spin was searched, nor the crossing to it, so the real rate may be higher or lower by powers of ten. It's the forward rate alone, in the high-pressure limit, so a small molecule at a reactor's pressure can be far slower, and a surface far faster. The rates aren't checked against measurements, and an error of 10 kJ/mol changes one 8-fold at 300 °C. The methods share their entropies, whose error can be tenfold too, and isn't in the spread.", "200 °C": {"log10_of_the_rate_per_s": {"ωB97M-V": -9.6, "PBE0-D3(BJ)": -11.1, "r²SCAN-D4": -13.2, "ωB97M(2)": -11.0, "CCSD(T)": -11.3}, "spread_across_methods_in_powers_of_ten": 3.6, "in_ωB97M-V": {"set_by": "the products' parting", "ΔH_kJ_per_mol": 245, "log10_of_the_prefactor_of_exp(−ΔH/RT)_per_s": 17.4}}, "300 °C": {"log10_of_the_rate_per_s": {"ωB97M-V": -5.1, "PBE0-D3(BJ)": -6.7, "r²SCAN-D4": -8.5, "ωB97M(2)": -6.4, "CCSD(T)": -6.9}, "spread_across_methods_in_powers_of_ten": 3.4, "in_ωB97M-V": {"set_by": "the saddle", "ΔH_kJ_per_mol": 205, "log10_of_the_prefactor_of_exp(−ΔH/RT)_per_s": 13.5}}, "400 °C": {"log10_of_the_rate_per_s": {"ωB97M-V": -2.3, "PBE0-D3(BJ)": -3.7, "r²SCAN-D4": -5.2, "ωB97M(2)": -3.3, "CCSD(T)": -3.8}, "spread_across_methods_in_powers_of_ten": 2.9, "in_ωB97M-V": {"set_by": "the saddle", "ΔH_kJ_per_mol": 204, "log10_of_the_prefactor_of_exp(−ΔH/RT)_per_s": 13.5}}}, "species": [{"species": "Mo(O)HBr2", "name": "dibromohydridooxomolybdenum", "formula": "HBr2MoO", "spin": "doublet", "⟨S²⟩_in_ωB97M-V": 0.757, "starts_relaxed": {"by the learned potential": 16, "by DFT, until clearly higher": 5}, "in_PBE0-D3(BJ)": {"bonds_to_the_centre": [{"ligand": "O", "count": 1, "distances_Å": {"Mo–O": 1.639}, "bond_order": 2.07, "relaxed_force_constant_N_per_m": 928, "ligand's_intrinsic_charge_e": -0.4}, {"ligand": "H", "count": 1, "distances_Å": {"Mo–H": 1.664}, "bond_order": 0.87, "relaxed_force_constant_N_per_m": 236, "ligand's_intrinsic_charge_e": -0.11}, {"ligand": "Br", "count": 2, "distances_Å": {"Mo–Br": 2.394}, "bond_order": 0.91, "relaxed_force_constant_N_per_m": 227, "ligand's_intrinsic_charge_e": -0.32}], "angles_degrees": {"Br–Mo–Br": [120], "Br–Mo–H": [97], "Br–Mo–O": [118], "H–Mo–O": [97]}, "centre's_charge_e": {"intrinsic": 1.15, "Bader": 1.91}, "centre's_intrinsic_spin_population": 0.96, "dipole_moment_D": 0.61, "highest_filled_level_eV": -7.3, "orbital_gap_eV": 3.73, "zero_point_energy_kJ_per_mol": 31.0, "entropy_at_298_K_J_per_mol_K": 363, "strongest_harmonic_infrared_bands_[cm⁻¹,km/mol]": [[269, 8], [340, 73], [414, 35], [1084, 173], [2016, 34]], "atoms_Å": "Mo 0.000 0.000 0.000; O 0.430 -1.543 -0.349; H 0.043 0.578 -1.560; Br 1.686 1.449 0.887; Br -2.318 0.445 0.402"}}, {"species": "MoOBr", "name": "bromooxomolybdenum", "formula": "BrMoO", "spin": "quartet", "⟨S²⟩_in_ωB97M-V": 3.771, "spins_tried": ["doublet", "quartet"], "electronic_energies_of_other_low_spins_over_this_one_kJ_per_mol": {"broken-symmetry doublet (a mixture of spins, with ⟨S²⟩ = 1.37 in ωB97M-V)": {"ωB97M-V": 35.7, "PBE0-D3(BJ)": 47.4, "r²SCAN-D4": 44.1, "ωB97M(2)": 46.2}}, "starts_relaxed": {"by the learned potential": 18, "by DFT, until clearly higher": 6}, "in_PBE0-D3(BJ)": {"bonds_to_the_centre": [{"ligand": "O", "count": 1, "distances_Å": {"Mo–O": 1.661}, "bond_order": 2.1, "relaxed_force_constant_N_per_m": 824, "ligand's_intrinsic_charge_e": -0.49}, {"ligand": "Br", "count": 1, "distances_Å": {"Mo–Br": 2.425}, "bond_order": 0.82, "relaxed_force_constant_N_per_m": 204, "ligand's_intrinsic_charge_e": -0.45}], "angles_degrees": {"Br–Mo–O": [135]}, "centre's_charge_e": {"intrinsic": 0.93, "Bader": 1.38}, "centre's_intrinsic_spin_population": 3.07, "dipole_moment_D": 1.51, "highest_filled_level_eV": -6.38, "orbital_gap_eV": 3.29, "zero_point_energy_kJ_per_mol": 8.6, "entropy_at_298_K_J_per_mol_K": 313, "strongest_harmonic_infrared_bands_[cm⁻¹,km/mol]": [[133, 4], [285, 32], [1019, 216]], "atoms_Å": "Mo 0.000 0.000 0.000; O -1.605 -0.141 0.403; Br 1.462 -1.012 -1.649"}}, {"species": "HBr", "name": "hydrogen bromide", "formula": "HBr", "smiles": "Br", "spin": "singlet"}], "notes_on_the_results": {"doubts": ["CCSD(T) is unsure for the saddle, whose T1 diagnostic is 0.078."]}, "run_times": ["search over shapes, conformers and spins, with the learned potential OrbMol-v2, 3 runs (2 to 5 atoms): 10 to 20 s each on 4 vCPUs (AMD EPYC).", "PBE0-D3(BJ) relaxations and vibrations, in the DFT code, 3 runs (2 to 5 atoms): 6 to 955 s each on 4 vCPUs (AMD EPYC).", "single points in four functionals, with PBE0's charges and bond orders, in the DFT code, 5 runs (2 to 5 atoms): 10 to 187 s each on 4 vCPUs (AMD EPYC).", "PBE0 single points without and with spin–orbit coupling, in the DFT code, 4 runs (2 to 5 atoms): 3 to 51 s each on 4 vCPUs (AMD EPYC).", "CCSD(T) in a triple-zeta basis, and MP2 in a quadruple-zeta one, in the DFT code, 3 runs (3 to 5 atoms): 44 to 747 s each on 8 vCPUs (AMD EPYC).", "CCSD(T) in a triple-zeta basis, and MP2 in a quadruple-zeta one, in the DFT code (2 atoms): 3 s on 4 vCPUs (AMD EPYC).", "search for the saddle point, with the learned potential OrbMol-v2 (5 atoms): 40 s on 4 vCPUs (AMD EPYC).", "PBE0-D3(BJ) saddle search and vibrations, in the DFT code (5 atoms): 1,018 s on 4 vCPUs (AMD EPYC)."]}